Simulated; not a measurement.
{"formula": "Mg6TiO8", "space_group": "Fm-3m", "property": "point defect", "of": {"defect": "F on O's site", "site": ["O", "24e", 0.2319, 0, 0]}, "method": {"name": "r²SCAN supercell at one k-point, searched from several starting structures in PBEsol, relaxed in VASP, given its energies by single points in our DFT code, corrected for its size, and set against HSE06's band edges", "program": "VASP 6.6.1 for the supercells' structures, with our DFT code for their energies, our DFT code for the band edges and the permittivity, and pydefect 0.10.1 for the correction", "known_error": "Twenty donors' levels were 0.15 eV from measured ones on average, but the seven deeper than 0.1 eV were 0.4 off and the worst 1.4; formation energies were 0.5 eV off for Schottky and Frenkel pairs, nearly all in halides, and a like calculation of neutral oxygen vacancies was 0.8 eV off. All those tests but the oxygen vacancies' had VASP's energies for the supercells, and not our DFT code's. The cells weren't relaxed again in our DFT code, which would usually change the energies only slightly. A capture's relaxation and emission peak are more sensitive to that."}, "notes": ["Only the nearest neighbours are listed, so longer bonds may be left out. In such a compound of Ti, HSE06's gap may be too wide as well as too narrow, and the levels' depths err with it. The edges' error also passes into the formation energies of charged states, and of those with a shallow or localised carrier.", "The remaining notes are on the crystal's structure and ground state.", "In a wide-gap oxide of Ti, V, Nb, Ta, Mo or W, the gap in r²SCAN is typically 0 to 15% below the measured edge of absorption, by our tests."], "caution": "Some of these results are doubtful; see the notes after them.", "structure": {"cell": {"a": 8.427}, "sites": [["Mg", "24d", 0, 0.25, 0.25], ["Ti", "4a", 0, 0, 0], ["O", "8c", 0.25, 0.25, 0.25], ["O", "24e", 0.2319, 0, 0]], "relaxed_in": "r²SCAN", "starting_structure": "a calculated one, made by putting other elements into a structure from the Materials Project or the Crystallography Open Database and relaxing it with the learned potential PET-OMat"}, "values": {"host_band_gap_eV": 5.47, "stable_charges": [1, 0], "further_charges_may_be_stable": true, "transition_levels": [{"charges": "+1/0", "above_valence_band_eV": 4.69, "below_conduction_band_eV": 0.78}], "formation_energy_with_fermi_level_at_valence_band_top_eV": {"+1": -3.38, "0": 1.31}, "formation_energy_with_fermi_level_in_mid_gap_eV": -0.64, "growth_for_these_energies": {"favours_the_defect": "most", "chemical_potentials_from_elements_at_0_K_eV": {"F": -5.11, "O": -4.65}, "in_equilibrium_with": ["the phases into which the crystal would decompose, in its place", "solid MgTiO₃ from the Materials Project", "solid MgF₂ from the Materials Project", "solid TiO from the Materials Project"]}, "unpaired_electrons": {"+1": 0, "0": 1}, "capture_of_a_carrier": {"charge_before": 0, "captures": "hole", "zero_phonon_line_eV": 4.69, "relaxation_energy_eV": null, "mean_phonon_energy_meV": null, "huang_rhys_factor": null, "classical_barrier_to_nonradiative_capture_eV": null, "emission_peak_if_radiative_eV": null, "emission_width_at_300_K_eV": null}}, "ground_state": {"method": "r²SCAN", "program": "our DFT code", "energy_above_hull_meV_per_atom": 32, "magnetic_order": "none"}, "notes_on_the_results": {"notes": ["Charges from +1 to −1 were calculated, in a supercell of 90 atoms whose images lie 10.3 Å apart. There, at one mean-value k-point, away from Γ, VASP relaxed nine defect structures with PBEsol, and then, with r²SCAN, the best at each charge that the defect held. A relaxation stops, often at its first step in the second functional, once it is predicted to gain under 4 meV more in the first or 8 meV in the second, and that gain is counted. One that runs out of steps may have up to 50 meV left. The size correction (after Kumagai and Oba) uses a static permittivity of 11.9. Of two sites it is on the one that is lowest at a charge of +1, by 0.52 eV in PBEsol. Its other charges were started only there, and on another site its levels may differ.", "Aligned by the mean electrostatic potential, HSE06's valence-band top lies 0.80 eV below r²SCAN's, and its conduction-band bottom 0.55 eV above r²SCAN's, whose gap is 4.12 eV with the supercell's settings. Unless it is said below, a deep level stays put while those edges move, so its depth changes by that edge's shift.", "The formation energies and levels are from single points in our DFT code with r²SCAN, at the same k-point, on the structures that VASP relaxed: the perfect cell's and the defect's at charges of +1 and 0. The elements' energies are our DFT code's too, as the chemical potentials are. The structures, the spins, the orbitals that decide which states count and the relaxation that follows a capture are VASP's. So are r²SCAN's own gap and band edges above, and the energy by which the perfect crystal traps a carrier, which therefore compares only roughly with the energies here.", "At a charge of +1, it has 4 Mg at 2.20 Å and 1 Ti at 2.21 Å, where O had 1 Ti at 1.95 Å and 4 Mg at 2.11 Å. At a charge of 0, with one unpaired electron and 75% of the atoms' spin on one Ti, it has 1 Ti at 2.18 Å and 4 Mg at 2.21 Å, where O had 1 Ti at 1.95 Å and 4 Mg at 2.11 Å.", "These energies put the crystal 32 meV per atom above its competing phases of other formulas, so it is taken as level with them, which narrows the chemical potentials' range or fixes them.", "At a charge of 0 the defect can capture a hole from the valence-band top, which frees 4.69 eV. The energy that the atoms then give to phonons is too sensitive to the small forces that were left on the initial structure, so it isn't given, and nor is what follows from it. Any error in HSE06's gap passes into these energies. The hole is taken from its band's edge, though by this method it first traps itself in this crystal, by 0.58 eV, which would lower the zero-phonon line by as much.", "At a charge of −1 the extra electrons spread widely from each of the search's usual starting structures that settled in PBEsol, whose conduction band lies too low. A DX centre isn't ruled out.", "F₂ and O₂ are taken as no richer than at 1000 K and 1 bar, and all else is at 0 K. With the Fermi level less than 3.38 eV above the valence-band top its energy is below zero, so it would form until it had pushed the Fermi level back."]}, "run_times": {"this_property": ["Our DFT code, r²SCAN single point, 4 runs: from 7 s (15 atoms, 4×4×4 k-mesh) to 1.8 min (90 atoms, 1 k-point, spin-polarised) on 4 vCPUs, summing to 2.6 min.", "Our DFT code, HSE06 single point with band energies (15 atoms, 4×4×4 k-mesh, bands at 1 k-point): 16 s on 16 vCPUs (AMD EPYC).", "Our DFT code, r²SCAN single point with band energies (15 atoms, 5×5×5 k-mesh, bands at 4 k-points): 6 s on 4 vCPUs (AMD EPYC).", "Our DFT code, r²SCAN DFPT Γ-point phonons, permittivity and Born charges with their ground state (15 atoms, 4×4×4 k-mesh, further k-points of its own for the field's response): 20 s on 16 vCPUs (AMD EPYC).", "pydefect, finite-size charge corrections, 10 runs: 1 to 3 s each on 4 vCPUs, summing to 24 s.", "Its runs, timed or not, include those on the perfect crystal, and any on an element, but not those behind its hull of competing phases."]}}